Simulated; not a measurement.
{"formula": "HgCo(SeCN)4", "space_group": "I-4", "property": "relaxed structure and formation energy", "method": {"name": "r²SCAN", "program": "dft", "known_error": "On compounds other than oxides and halides in our tests, it missed measured formation enthalpies by 0.06 eV per atom and volumes by 1.6% on average. Its competing phases and elements may have used any of our builds. Put on one zero, their energies agreed within 0.13 meV per atom in nine of ten, but about one magnetic run in fifty ended in another state."}, "notes": ["A learned potential took the relaxation's first steps, and DFT finished it. No distortion of lower symmetry was looked for, except any that an order of spins or orbitals brings, so the crystal may be unstable against one.", "The values with spin–orbit coupling rest on a further run, with no atom moved and the spins started along c. All the others leave it out.", "The hull is built from a list of measured and predicted phases of these elements, in the same method. Most of those were relaxed by a learned potential and then loosely by DFT, which in a few left the potential's cell as it was.", "In our tests the cohesive energies of 22 transition metals missed by 0.4 eV per atom on average, and a compound carries its elements' errors in proportion.", "Our list of phases has no other structure of this formula, so none was compared.", "r²SCAN can choose the wrong magnetic order, or give one to a crystal that really has none."], "caution": "Some of these results are doubtful; see the notes after them.", "values": {"formation_energy_eV_per_atom": 0.243, "energy_above_hull_meV_per_atom": 357, "cohesive_energy_eV_per_atom": 4.39, "band_gap_eV": 1.82, "gap_is_direct": false, "least_direct_gap_eV": 1.92, "density_g_per_cm3": 3.65, "volume_Å3_per_atom": 22.11, "magnetic_order": "ferromagnetic", "kind_of_order_is_decided_in_this_method": false, "net_moment_μB_per_formula_unit": 3.0, "formation_energy_with_spin_orbit_eV_per_atom": 0.242, "band_gap_with_spin_orbit_eV": 1.81, "dimensions_of_bonding": 3, "is_polar": false, "nearest_neighbours_Å": {"C–N": 1.16, "C–Se": 1.79, "Co–N": 1.92, "Hg–Se": 2.71}, "neighbours": {"Hg": "4 Se at 2.71 Å [HgSe₄ tetrahedron]", "Co": "4 N at 1.92 Å [CoN₄ tetrahedron]", "C": "1 N at 1.16 Å and 1 Se at 1.79 Å (N–C–Se 179°)", "N": "1 C at 1.16 Å and 1 Co at 1.92 Å (C–N–Co 178°)", "Se": "1 C at 1.79 Å and 1 Hg at 2.71 Å (C–Se–Hg 94°)"}, "lowest_mixture_of_other_formulas": [{"formula": "N2", "space_group": "Pa-3", "share_of_atoms": 0.286, "formation_energy_eV_per_atom": -0.016, "structure_is_from": "the Materials Project"}, {"formula": "C", "share_of_atoms": 0.286}, {"formula": "CoSe2", "space_group": "Pnnm", "share_of_atoms": 0.214, "formation_energy_eV_per_atom": -0.335, "structure_is_from": "the Materials Project"}, {"formula": "HgSe", "space_group": "P3_221", "share_of_atoms": 0.143, "formation_energy_eV_per_atom": -0.261, "structure_is_from": "the Materials Project"}, {"formula": "Se", "share_of_atoms": 0.071}], "energy_above_that_mixture_meV_per_atom": 357}, "measured": ["Measured: volume 21.00 Å³/atom (213 K, diffraction)."], "structure": {"cell": {"a": 11.268, "c": 4.876}, "sites": [["Hg", "2a", 0, 0, 0], ["Co", "2c", 0, 0.5, 0.25], ["C", "8g", 0.0693, 0.2851, 0.8924], ["N", "8g", 0.0419, 0.3668, 0.0243], ["Se", "8g", 0.1147, 0.1614, 0.6863]], "relaxed_in": "r²SCAN", "before_relaxation": {"source": "a calculated one from the Materials Project", "space_group": "I-4", "cell": {"a": 11.378, "c": 5.26}, "sites": [["Hg", "2a", 0, 0, 0], ["Co", "2c", 0, 0.5, 0.25], ["C", "8g", 0.0608, 0.2879, 0.9063], ["N", "8g", 0.0369, 0.3684, 0.0376], ["Se", "8g", 0.1017, 0.1678, 0.7002]]}}, "notes_on_the_results": {"notes": ["The lowest orders that were compared lie within 1 meV per magnetic atom of each other, so in this method the crystal would order only below about 10 K, if at all, unless other pairs of spins couple more strongly.", "The formation energy is relative to solid Hg, ferromagnetic fcc Co (lower in r²SCAN than its usual form), graphite, N₂ molecules and trigonal Se.", "The HgSe in the mixture lies 5 meV per atom below its usual form, which is in space group F-43m (COD 9000047).", "The magnetic order is undecided, since the lowest states are too close to rank with confidence.", "The gap depends on the order: in r²SCAN and on the same k-points, another state, with opposed spins and no net moment, has a gap that is 0.08 eV wider.", "The band gap is indirect, from a point near k = (1, 0, 0.4) to the zone-boundary point k = (1, 0, 0). Both edges of the gap belong to the minority spin. The least direct gap within one spin lies at a point near k = (0.01, 0.93, 0.29). Here k is in the reciprocal axes of the conventional cell.", "Without a U, the gap in r²SCAN of a compound with moments on an open d shell can be several times too narrow."]}, "run_times": {"relaxation_and_ground_state": ["r²SCAN single point, 5 runs: from 8 s (14 atoms, 24 k-points, light settings) to 23 s (28 atoms, 12 k-points, spin-polarised, light settings) on 4 vCPUs (AMD EPYC), summing to 80 s.", "r²SCAN single point, 8 runs (spin-polarised): from 11 s (28 atoms, 12 k-points, light settings) to 55 s (28 atoms, 96 k-points, light settings) on 16 vCPUs (AMD EPYC), summing to 3.3 min.", "r²SCAN relaxation, 4 runs (spin-polarised): from 9 s (14 atoms, 45 k-points, 2 steps) to 47 s (28 atoms, 15 k-points, 8 steps) on 16 vCPUs (AMD EPYC), summing to 93 s.", "r²SCAN single point with band energies, 3 runs (14 atoms, 160 k-points, spin-polarised): from 18 s (bands at 30 k-points) to 25 s (bands at 57 k-points) on 16 vCPUs (AMD EPYC), summing to 62 s.", "r²SCAN single point with band energies (14 atoms, 24 k-points, bands at 17 k-points, spin-polarised): 28 s on 4 vCPUs (AMD EPYC).", "r²SCAN+SOC single point with band energies (14 atoms, 24 k-points, bands at 17 k-points): 17 s on 16 vCPUs (AMD EPYC).", "Together these used 1.8 vCPU-hours."]}}